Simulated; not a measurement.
{"formula": "La2NiIr", "space_group": "P2_1/m", "property": "relaxed structure and formation energy", "method": {"name": "r²SCAN", "program": "our DFT code", "known_error": "On alloys and other crystals with few anions or none in our tests, it missed measured formation enthalpies by 0.05 eV per atom and volumes by 1.5% on average. Its competing phases and elements may have used one too. Put on one zero, their energies agreed within 0.13 meV per atom in nine of ten, but about one magnetic run in fifty ended in another state."}, "notes": ["A learned potential took the relaxation's first steps, and DFT finished it. No distortion of lower symmetry was looked for, except any that an order of spins or orbitals brings, so the crystal may be unstable against one.", "The values with spin–orbit coupling rest on a further run, with no atom moved. All the others leave it out. In our tests on six compounds, our DFT code and VASP differed by 0.01 eV per atom on average in the coupling's effect on the formation energy.", "The hull is built from a list of measured and predicted phases of these elements, in the same method. Most of those were relaxed by a learned potential and then loosely by DFT, which in a few left the potential's cell as it was.", "In our tests the cohesive energies of 22 transition metals missed by 0.4 eV per atom on average, and a compound carries its elements' errors in proportion.", "The states at the Fermi level are averaged over about 0.1 eV.", "A label such as La1 counts that element's sites, in the structure's order.", "The formation energy is relative to double hcp La, ferromagnetic fcc Ni and fcc Ir."], "values": {"formation_energy_eV_per_atom": -0.561, "energy_above_hull_meV_per_atom": 12, "cohesive_energy_eV_per_atom": 5.47, "band_gap_eV": 0.0, "states_at_fermi_level_per_eV_per_atom": 0.55, "unenhanced_sommerfeld_coefficient_mJ_per_K2_per_mol_of_atoms": 1.29, "density_g_per_cm3": 9.36, "volume_Å3_per_atom": 23.44, "magnetic_order": "none", "formation_energy_with_spin_orbit_eV_per_atom": -0.546, "band_gap_with_spin_orbit_eV": 0.0, "states_at_fermi_level_with_spin_orbit_per_eV_per_atom": 0.58, "dimensions_of_bonding": 3, "is_polar": false, "nearest_neighbours_Å": {"Ni–Ir": 2.73, "La–Ir": 2.93}, "neighbours": {"La1": "4 Ir (2 at 2.96, 1 at 3.19 and 1 at 3.20 Å), 3 Ni (2 at 2.99 and 1 at 3.12 Å) and 8 La at 3.75 to 3.99 Å", "La2": "3 Ir (2 at 2.93 and 1 at 3.14 Å), 4 Ni (2 at 2.96, 1 at 3.10 and 1 at 3.26 Å) and 8 La at 3.73 to 3.99 Å", "Ni": "2 Ir at 2.73 Å and 7 La at 2.96 to 3.26 Å", "Ir": "2 Ni at 2.73 Å and 7 La at 2.93 to 3.20 Å"}, "lowest_mixture_of_other_formulas": [{"formula": "La5Ir3", "space_group": "P4/ncc", "share_of_atoms": 0.667, "formation_energy_eV_per_atom": -0.729, "structure_is_from": "the Materials Project"}, {"formula": "La2Ni7", "space_group": "P6_3/mmc", "share_of_atoms": 0.221, "formation_energy_eV_per_atom": -0.257, "structure_is_from": "the Materials Project"}, {"formula": "La7Ni16", "space_group": "I-42m", "share_of_atoms": 0.113, "formation_energy_eV_per_atom": -0.278, "structure_is_from": "the Materials Project"}], "energy_above_that_mixture_meV_per_atom": 12}, "structure": {"cell": {"a": 5.998, "b": 4.177, "c": 7.938, "beta": 109.44}, "sites": [["La", "2e", 0.225, 0.25, 0.4333], ["La", "2e", 0.2271, 0.25, 0.9309], ["Ni", "2e", 0.651, 0.25, 0.7897], ["Ir", "2e", 0.6598, 0.25, 0.2872]], "relaxed_in": "r²SCAN", "before_relaxation": {"source": "a calculated one from the Open Quantum Materials Database", "space_group": "P2_1/m", "cell": {"a": 5.951, "b": 4.225, "c": 7.956, "beta": 109.57}, "sites": [["La", "2e", 0.224, 0.25, 0.4329], ["La", "2e", 0.2268, 0.25, 0.9299], ["Ni", "2e", 0.6553, 0.25, 0.7909], ["Ir", "2e", 0.6619, 0.25, 0.2884]]}}, "notes_on_the_results": {"notes": ["Learned potentials relaxed some other structures of this formula and put them higher, and DFT didn't calculate them. The nearest is in space group Fm-3m, and is estimated to lie about 100 meV per atom higher.", "The relaxed crystal is itself among the listed phases, one from OQMD.", "No lower state came from starting with parallel spins."]}, "run_times": {"relaxation_and_ground_state": ["The learned potential PET-OMat, first guess at the structure, which DFT may not use (8 atoms): 10 s on 4 vCPUs (AMD EPYC).", "Our DFT code, r²SCAN single point, 4 runs (8 atoms): from 15 s (50 k-points, spin-polarised) to 37 s (180 k-points, spin-polarised, light settings) on 4 vCPUs (AMD EPYC), summing to 1.7 min.", "Our DFT code, r²SCAN single point (8 atoms, 490 k-points): 16 s on 16 vCPUs (AMD EPYC).", "Our DFT code, r²SCAN relaxation (8 atoms, 200 k-points, 6 steps): 19 s on 16 vCPUs (AMD EPYC).", "Our DFT code, r²SCAN single point with band energies (8 atoms, 240 k-points, bands at 324 k-points): 21 s on 16 vCPUs (AMD EPYC).", "Our DFT code, r²SCAN single point with density of states (8 atoms, 96 k-points, 768-point k-mesh for the density of states): 24 s on 16 vCPUs (Intel Xeon).", "Our DFT code, r²SCAN+SOC single point with density of states (8 atoms, 96 k-points, 768-point k-mesh for the density of states): 49 s on 16 vCPUs (AMD EPYC).", "Together these used 42 vCPU-minutes."]}}